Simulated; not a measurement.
{"compound": "C2H10BN", "formula": "C2H10BN", "g_per_mol": 58.9, "smiles": "[BH3-][NH+](C)C", "crystal": "The start is a measured structure (at 150 K, Simon Aldridge et al., 2009, doi:10.1021/ja807545p; COD 4103910). As it's used here, it's in P2_1/c and is made of molecules, with 4 C2H10BN in a primitive cell.", "method": "Plane-wave PAW DFT in VASP 6.6.1, at 520 eV, without spin–orbit coupling. rev-vdW-DF2 relaxed the crystal, with its cell and in its starting symmetry unless a mode at Γ proved clearly unstable, and the free molecule. r²SCAN-D4, r²SCAN+rVV10 and, in all but the dearest crystals, PBE0-D4 are single points on those structures. The compound is taken to stay this crystal and to evaporate whole: melting, other crystal forms, the loss of a ligand and decomposition weren't calculated, so a value doesn't show that it can be sublimed. Each molecule is in a cube that keeps it over 9 Å from its images, with a dipole correction. The crystal's k-mesh is 3×3×2 for its energies, in a primitive cell of 5.8×7.0×12.1 Å. PBE0's exact exchange is cut off at 7 Å in both phases. No larger or smaller molecule was tried in the vapour. Every method shares rev-vdW-DF2's harmonic vibrations. The crystal has no thermal expansion or disorder, which overstates the entropy of sublimation and the pressure. The gas is ideal, with one conformer and any mirror image. Above its melting point the real pressure is the liquid's, which is lower. The vibrations come from finite differences, of 0.015 Å in the gas and 0.015 Å in the crystal, in a cell of 224 atoms at one k-point, with Phonopy and no dipole–dipole correction. Imaginary modes count as real, and none as under 8 cm⁻¹. By our own approximation, each group that can turn has a weak further spring, so that its entropy tends to a free rotor's and doesn't grow without limit.", "known_errors": ["In a check against measurements, rev-vdW-DF2 met our marks for enthalpies and temperatures, but missed our mark for changes between like compounds. They're mostly halides, carbonyls, cyclopentadienyls and β-diketonates, with no amide or alkoxide. Some vibrations, single points and gases' shapes were redone after its first scores.", "On 69 measured crystals the enthalpy's mean error was 13% in rev-vdW-DF2, 13% in r²SCAN-D4, 19% in r²SCAN+rVV10 and 11% in PBE0-D4, with biases of +8%, +3%, +17% and +3%. Part of that is the measurements', as two of one compound differ by 13% on average, in the 39 that have several. In rev-vdW-DF2 the change between 92 like pairs was off by 14 kJ/mol (81% of its mean size), with the right sign in 40 of the 53 changes of 10 kJ/mol or more.", "On 29, the kelvins at which a measured pressure is reached were off by 8%, 12%, 8% and 12%, in that order of methods, and the pressures by a mean 1.0, 1.6, 1.0 and 1.7 powers of ten. For the 16 metal-organics, hypothetical packings included, log10 of the calculated pressure over the measured one averaged +1.2, +1.9, +0.1 and +2.4, and 9 M(acac)3's entropies of sublimation were 12 to 20% too high, which r²SCAN+rVV10's high enthalpies offset.", "Hypothetical packings were off by 24% in 25 enthalpies and 15% in 6 temperatures, in rev-vdW-DF2. The worst temperature, ZrBr4's, was off by -44%.", "A second DFT program, our DFT code, repeated 44 early crystals' static energies on the same structures. It differed by a mean 1.5% in r²SCAN+rVV10, but was always lower in rev-vdW-DF2: by 4 to 7% for compounds with carbon, and by up to 18% for halides.", "In small crystals, 680 eV (six tested) or finer grids (five) moved the static energies by 0.6% at most. Another 3 Å on the least vacuum and the mesh's least repeat (eleven) moved them by up to 0.3%, or 2% in SbI3. A larger cell for the vibrations moved six crystals' entropies by up to 1.6%, and their lowest optical modes by up to 7%, but in 39 whose first cell had forces of over 0.04 eV/Å it moved the entropy by up to 6%, and in 17 of those a low mode by 10 to 58%. ", "For a random 30 early molecules of over 35 atoms, a longer search of the gas's shapes, from another seed, gained at most 0.6 kJ/mol (0.3% of the static energy). "], "spin": {"net_unpaired_electrons": "0", "about": "No other spin of the crystal's own molecule was calculated."}, "sublimation": [{"change": "C2H10BN, crystal → C2H10BN, gas", "static_energy_kJ_per_mol": {"rev-vdW-DF2": 83.6, "r²SCAN-D4": 77.2, "r²SCAN+rVV10": 81.7, "PBE0-D4": 77.7, "range": "6.4 kJ/mol, 8% of their mean size"}, "enthalpy_at_298_K_kJ_per_mol": {"rev-vdW-DF2": 78.2, "r²SCAN-D4": 71.8, "r²SCAN+rVV10": 76.3, "PBE0-D4": 72.3, "range": "6.4 kJ/mol, 9% of their mean size"}, "entropy_at_298_K_and_1_bar_J_per_mol_K": 171, "zero_point_change_kJ_per_mol": -4.1}], "vapour_pressure_over_the_crystal": {"°C": [25, 75, 125], "log10_Pa": {"r²SCAN-D4": [1.4, 3.2, 4.5], "r²SCAN+rVV10": [0.6, 2.5, 3.9], "PBE0-D4": [1.3, 3.1, 4.4]}, "K_at_which_it_is_133_Pa_(1_Torr)": {"rev-vdW-DF2": 346, "r²SCAN-D4": 318, "r²SCAN+rVV10": 338, "PBE0-D4": 320, "range": "28 K, 8% of their mean size"}}, "parts_of_the_first_static_energy_kJ_per_mol": {"parting_the_rigid_molecules_in_rev-vdW-DF2": 85.8, "their_relaxing_in_the_gas_in_rev-vdW-DF2": -2.2, "the_D4_term_of_r²SCAN-D4": 21.2, "the_D4_term_of_PBE0-D4": 35.4}, "in_rev-vdW-DF2": {"mean_bonds_Å": {"measured": {"B–N": 1.596}, "relaxed_crystal": {"B–N": 1.598}, "gas": {"B–N": 1.632}}, "crystal": {"density_g_per_cm3": 0.838, "short_contacts_between_molecules_Å": {"B···H": 2.33, "H···H": 1.86, "N···B": 3.36}, "lowest_optical_modes_at_Γ_cm-1": "35 54 58 61 68 71 76 78 79 82 90 91", "space_group": "P2_1/c", "hall_symbol": "-P 2ybc", "cell_Å_and_degrees": [6.986, 5.755, 12.055, 90.0, 105.418, 90.0], "fractional_sites": "N 0.2082 0.7191 0.8487; C 0.3862 0.8163 0.8198; C 0.1984 0.7991 0.9644; B 0.1971 0.4425 0.8369; H 0.0436 0.3802 0.8596; H 0.3424 0.3630 0.9069; H 0.1985 0.3932 0.7379; H 0.3834 0.7647 0.7318; H 0.5198 0.7441 0.8800; H 0.3861 0.0068 0.8265; H 0.2013 0.9902 0.9682; H 0.0615 0.7330 0.9812; H 0.3274 0.7275 0.0285; H 0.0848 0.7866 0.7894"}, "gas": {"C2H10BN": {"search": "The learned potential OrbMol-v2 relaxed 16 shaken starts, with any groups turned, and no other isomer tried. DFT relaxed the shape that it has in the crystal's start, and the potential's lowest. They ended within 0.3 kJ/mol.", "dipole_D": 5.14, "symmetry_within_0.3_Å": {"symmetry_number": 1}, "lowest_modes_cm-1": "181 246 247 337 364 411 663 846 888 913 1001 1028", "structure_Å": "N -0.252 0.112 0.194; C 0.427 1.303 -0.373; C 0.664 -0.659 1.070; B -0.912 -0.823 -0.969; H -1.480 -1.728 -0.381; H 0.030 -1.206 -1.645; H -1.677 -0.096 -1.581; H -0.297 1.868 -0.970; H 1.230 0.949 -1.033; H 0.847 1.936 0.424; H 1.083 -0.021 1.863; H 0.109 -1.497 1.505; H 1.472 -1.057 0.443; H -1.036 0.441 0.770"}}}, "run_times": ["r²SCAN single point on a molecule, to choose its spin, in VASP (14 atoms): 41 s on 16 vCPUs (AMD EPYC).", "rev-vdW-DF2 relaxation of a crystal and its cell in VASP (56 atoms): 200 s on 16 vCPUs (AMD EPYC).", "rev-vdW-DF2 force constants of a crystal by finite differences in VASP, 2 runs (224 atoms): 2,137 to 3,128 s each on 32 vCPUs (AMD EPYC).", "phonons and free energies from the force constants, in Phonopy (56 atoms): 3 s on 4 vCPUs (AMD EPYC).", "single points on a crystal, up to r²SCAN+rVV10, in VASP (56 atoms): 155 s on 16 vCPUs (AMD EPYC).", "single points on a crystal, up to PBE0, in VASP (56 atoms): 1,286 s on 16 vCPUs (AMD EPYC).", "rev-vdW-DF2 single point on a molecule in its crystal's shape, in VASP (14 atoms): 51 s on 16 vCPUs (AMD EPYC).", "a search of a molecule's shapes, with the learned potential OrbMol-v2 (14 atoms): 22 s on 8 vCPUs (AMD EPYC).", "rev-vdW-DF2 relaxation of a molecule in VASP, 2 runs (14 atoms): 130 to 156 s each on 16 vCPUs (AMD EPYC).", "rev-vdW-DF2 force constants of a molecule by finite differences in VASP (14 atoms): 1,368 s on 16 vCPUs (AMD EPYC).", "single points on a molecule, up to r²SCAN+rVV10, in VASP (14 atoms): 225 s on 16 vCPUs (AMD EPYC).", "single points on a molecule, up to PBE0, in VASP (14 atoms): 87 s on 16 vCPUs (AMD EPYC)."]}